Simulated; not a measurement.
{"formula": "KAgCr2O7", "space_group": "Pnma", "property": "effective masses", "method": {"name": "r²SCAN without spin–orbit coupling or phonons, as the bare bands' conductivity masses, averaged over each edge's carriers at 300 K", "program": "The DFT code and BoltzTraP2 26.3.1"}, "notes": ["A carrier's mass is the harmonic mean over directions.", "The distance to the next band is the least at one k-point, among the states within 0.1 eV of the edge.", "Values are capped at 50 mₑ. A heavier mass is only rough, and the interpolation's noise can make it far too light.", "Coordinates of k are in the reciprocal axes of the conventional cell.", "The remaining notes are on the crystal's structure and ground state.", "The gap in r²SCAN is typically 20 to 30% too narrow, by our tests."], "caution": "Some of these results are doubtful; see the notes after them.", "values": {"electron_mass_mₑ": 4.9, "electron_masses_by_direction_mₑ": {"along b": 1.7, "along c": "over 50", "along a": "over 50"}, "electron_density_of_states_mass_mₑ": 10, "effective_density_of_conduction_states_at_300_K_per_cm3": 8.4e+20, "conduction_bottom_at": "Γ", "distance_to_the_next_conduction_band_eV": 0.0, "hole_mass_mₑ": 1.5, "hole_masses_by_direction_mₑ": {"along b": 0.52, "along a": 15, "along c": "over 50"}, "hole_density_of_states_mass_mₑ": 7.5, "effective_density_of_valence_states_at_300_K_per_cm3": 5.2e+20, "valence_top_at": "zone-boundary point k = (0, 0.5, 0)", "distance_to_the_next_valence_band_eV": 0.0}, "structure": {"cell": {"a": 15.179, "b": 5.82, "c": 7.446}, "sites": [["K", "4c", 0.2106, 0.25, 0.1455], ["Ag", "4c", 0.4512, 0.25, 0.3437], ["Cr", "4c", 0.1462, 0.25, 0.6766], ["Cr", "4c", 0.4425, 0.25, 0.8064], ["O", "4c", 0.0418, 0.25, 0.5725], ["O", "4c", 0.223, 0.25, 0.5305], ["O", "4c", 0.3615, 0.25, 0.9424], ["O", "8d", 0.057, 0.5208, 0.1794], ["O", "8d", 0.1513, 0.0223, 0.8033]], "relaxed_in": "r²SCAN", "starting_structure": "a measured one from the Crystallography Open Database"}, "ground_state": {"method": "r²SCAN", "program": "dft", "energy_above_hull_meV_per_atom": 0, "magnetic_order": "none"}, "notes_on_the_results": {"notes": ["Electrons, whose edge lies at Γ: 1.69 mₑ along b, 66 along c and 110 along a, with a harmonic mean of 4.86. Their density-of-states mass, with all bands and valleys, is 10.4 mₑ. Two bands meet at the edge, to within 5 meV.", "Holes, whose edge lies at the zone-boundary point k = (0, 0.5, 0): 0.52 mₑ along b, 14.7 along a and 460 along c, with a harmonic mean of 1.51. Their density-of-states mass, with all bands and valleys, is 7.51 mₑ. Two bands meet at the edge, to within 5 meV.", "HSE06 puts the conduction bottom at zone-boundary point k = (0, 0.5, 0), so the electrons' masses may differ from these.", "With spin–orbit coupling the conduction bottom is at a point near k = (0.33, 0, 0), so the electrons' masses may differ from these."], "on_the_method": {"known_error": "We have no test on bands as narrow as its electrons', whose masses depend strongly on the functional, and whose real carriers often hop as small polarons, while in our tests the holes' masses of nine semiconductors were 13% off HSE06's."}}, "run_times": {"this_property": ["r²SCAN single point with band energies, 6 runs (44 atoms, 18 k-points): from 18 s (bands at 24 k-points) to 2.6 min (bands at 320 k-points) on 16 vCPUs (AMD EPYC), summing to 9.0 min.", "r²SCAN single point with band energies (44 atoms, 18 k-points, bands at 2 k-points): 26 s on 4 vCPUs (AMD EPYC).", "BoltzTraP2, band interpolation and Boltzmann transport (44 atoms, 16 bands, 623 irreducible k-points): 9 s on 4 vCPUs (AMD EPYC).", "Together these used 2.4 vCPU-hours."]}}